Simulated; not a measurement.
{"formula": "PbUO2(SeO3)2", "space_group": "Pmc2_1", "property": "point defect", "of": {"defect": "interstitial H"}, "method": {"name": "DD-RSH-CAM supercell at one k-point, with the atoms held where r²SCAN left them after a search in PBEsol, and corrected for its size", "program": "VASP 6.6.1, with our DFT code for the band gap and the permittivities, and pydefect 0.10.1 for the correction"}, "notes": ["Charges from +1 to −1 were calculated, in a supercell of 96 atoms whose images lie 11.8 Å apart. There, at one mean-value k-point, away from Γ, VASP relaxed eleven defect structures with PBEsol, and then, with r²SCAN, the best at each charge that the defect held. A relaxation stops, often at its first step in the second functional, once it is predicted to gain under 4 meV more in the first or 8 meV in the second, and that gain is counted. One that runs out of steps may have up to 50 meV left. The size correction (after Kumagai and Oba) uses a static permittivity of 8.1 to 18.6 by axis.", "Only its likeliest places were calculated, so a lower one may have been missed. Only the nearest neighbours are listed, so longer bonds may be left out.", "The remaining notes are on the crystal's structure and ground state.", "Where empty 5f levels set the gap, that in r²SCAN can be far narrower than a hybrid functional's, and we haven't tested it against measurement.", "With spin–orbit coupling a gap in r²SCAN is usually too narrow, so it needn't be nearer the real one than the gap without."], "caution": "Some of these results are doubtful; see the notes after them.", "structure": {"cell": {"a": 11.955, "b": 5.922, "c": 11.464}, "sites": [["Pb", "2a", 0, 0.0082, 0], ["Pb", "2b", 0.5, 0.4377, 0.2003], ["U", "4c", 0.2481, 0.5039, 0.4454], ["Se", "2a", 0, 0.3531, 0.2516], ["Se", "2b", 0.5, 0.1043, 0.9326], ["Se", "4c", 0.2677, 0.1391, 0.669], ["O", "2a", 0, 0.0893, 0.1995], ["O", "2b", 0.5, 0.1993, 0.7948], ["O", "4c", 0.1073, 0.3318, 0.3503], ["O", "4c", 0.1529, 0.3249, 0.0313], ["O", "4c", 0.1652, 0.1975, 0.5692], ["O", "4c", 0.2197, 0.2508, 0.7951], ["O", "4c", 0.3463, 0.3406, 0.3589], ["O", "4c", 0.3518, 0.3509, 0.6135], ["O", "4c", 0.3902, 0.245, 0.9969]], "relaxed_in": "r²SCAN", "starting_structure": "a measured one from the Crystallography Open Database"}, "values": {"host_band_gap_eV": 5.38, "stable_charges": [1, 0], "transition_levels": [{"charges": "+1/0", "above_valence_band_eV": 1.94, "below_conduction_band_eV": 3.44}]}, "ground_state": {"method": "r²SCAN", "program": "our DFT code", "energy_above_hull_meV_per_atom": 0, "magnetic_order": "none"}, "notes_on_the_results": {"notes": ["VASP then ran DD-RSH-CAM on three of the defect's structures and on the perfect cell, with the atoms held. Those are the states that were stable in r²SCAN or might become so, and the hybrid hasn't tested any other charge. The valence-band top is the perfect cell's highest level, moved by r²SCAN's step from its k-point to the true top, and the gap of 5.4 eV is DD-RSH-CAM's by our DFT code. These values leave out spin–orbit coupling, which narrows the ground state's gap by 0.19 eV. DD-RSH-CAM's share of exact exchange falls from 100% at short range to 26% at long range, which is the inverse of the crystal's electronic permittivity, and is half way between at 0.4 Å. Where a band edge is made of f levels, DD-RSH-CAM's gap can be far too wide. In our tests of CeO₂ and ThO₂, whose f shells are empty, it is 5.0 and 7.3 eV, where HSE06 gives 3.6 and 6.1.", "As the Fermi level rises through the gap, the defect's charge goes from +1 to 0. (+1/0) lies 1.94 eV above the valence-band top and 3.44 eV below the conduction-band bottom. No negative state was found to be stable in the gap (though the crossing (0/−1) lies only 0.46 eV inside the conduction band).", "Counting from the valence-band top, the study from r²SCAN's energies, in HSE06's gap of 3.5 eV, has (+1/0) at 1.89 eV. That puts (+1/0) 1.66 eV below HSE06's conduction-band bottom.", "At a charge of +1, it has 1 O at 1.01 Å, and 2 O atoms have moved 0.6 to 0.8 Å towards it. At a charge of 0, with one unpaired electron and 88% of the atoms' spin on one U, it has 1 O at 1.00 Å, and 2 O atoms have moved 0.6 to 0.7 Å towards it.", "At a charge of 0, DD-RSH-CAM leaves a force of 2.0 eV/Å, net of any in the perfect cell, on an atom, so that state might gain up to some tenths of an eV by relaxing.", "Much of the conduction-band bottom lies on U, whose 5f levels r²SCAN misplaces, so the defect's levels are less sure than usual.", "The remaining notes are on the crystal's structure and ground state.", "The ground state's band edges weren't searched for again with spin–orbit coupling, so its gap with that may be too wide."], "on_the_method": {"known_error": "This sort of defect wasn't checked systematically, but donors' levels deeper than 0.1 eV were 0.4 eV from measured ones on average, and anion vacancies' 0.2 eV."}}, "run_times": {"this_property": ["Our DFT code, r²SCAN DFPT permittivity and Born charges with their ground state (48 atoms, 24 k-points, 96-point k-mesh for the field's response in a reduced basis): 16 min on 16 vCPUs (AMD EPYC).", "Our DFT code, RPA@r²SCAN dielectric matrix at one q-point with its ground state (48 atoms, 2 k-points, 3,385 empty bands, 100 eV screening cutoff): 4.9 min on 16 vCPUs (AMD EPYC).", "Our DFT code, DD-RSH-CAM single point (48 atoms, 8 k-points): 12 min on 32 vCPUs (Intel Xeon).", "Our DFT code, r²SCAN single point (48 atoms, 12 k-points): 48 s on 4 vCPUs (AMD EPYC).", "Our DFT code, HSE06 single point (48 atoms, 8 k-points): 4.3 min on 32 vCPUs (AMD EPYC).", "Our DFT code, r²SCAN single point with band energies (48 atoms, 45 k-points, bands at 4 k-points): 28 s on 16 vCPUs (AMD EPYC).", "Our DFT code, r²SCAN DFPT Γ-point phonons, permittivity and Born charges with their ground state (48 atoms, 24 k-points, 96-point k-mesh for the field's response in a reduced basis): 5.6 h on 16 vCPUs (AMD EPYC).", "pydefect, finite-size charge corrections, 13 runs: 2 to 3 s each on 4 vCPUs (AMD EPYC), summing to 37 s.", "Its runs, timed or not, include those on the perfect crystal, and the semilocal search for the defect's structures."]}}